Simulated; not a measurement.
{"formula": "Bi7Ti4TaO21", "space_group": "C2", "property": "spin–orbit splittings at the band edges", "method": {"name": "r²SCAN with spin–orbit coupling", "program": "dft", "known_error": "In our tests on 11 semiconductors with no atom heavier than tellurium, r²SCAN's split-off energies were typically 5% under the measured ones (in Carrier and Wei, arXiv:cond-mat/0403409), while its gaps are usually too narrow, and its spin splittings have had only one test against measurement (Sakano et al., arXiv:1205.3005)."}, "notes": ["The bands, and so the gap, were made self-consistent with spin–orbit coupling, with no atom moved.", "Coordinates of k are in the reciprocal axes of the conventional cell.", "The remaining notes are on the crystal's structure and ground state.", "With spin–orbit coupling a gap in r²SCAN is usually too narrow, so it needn't be nearer the real one than the gap without."], "caution": "The crystal's structure or ground state is in some doubt; see the notes after the results.", "structure": {"cell": {"a": 58.664, "b": 5.464, "c": 5.41, "beta": 95.18}, "sites": [["Bi", "4c", 0.0375, 0, 0.037], ["Bi", "4c", 0.0375, 0.4999, 0.5365], ["Bi", "4c", 0.1199, 0.018, 0.1403], ["Bi", "4c", 0.1197, 0.5211, 0.5939], ["Bi", "4c", 0.1636, 0.021, 0.6825], ["Bi", "4c", 0.1635, 0.5167, 0.1361], ["Bi", "4c", 0.2498, 0.0033, 0.7419], ["Ti", "2a", 0, 0.4553, 0], ["Ti", "2b", 0, 0.9553, 0.5], ["Ti", "4c", 0.0725, 0.4498, 0.0695], ["Ti", "4c", 0.0724, 0.9497, 0.5726], ["Ti", "4c", 0.2119, 0.4516, 0.7147], ["Ta", "4c", 0.2125, 0.948, 0.2142], ["O", "4c", 0.0053, 0.1699, 0.2504], ["O", "4c", 0.0053, 0.67, 0.2599], ["O", "4c", 0.0331, 0.4053, 0.9616], ["O", "4c", 0.0331, 0.9054, 0.6032], ["O", "4c", 0.0624, 0.2025, 0.3346], ["O", "4c", 0.0624, 0.7024, 0.2877], ["O", "4c", 0.0699, 0.1388, 0.8632], ["O", "4c", 0.0699, 0.6388, 0.7737], ["O", "4c", 0.1021, 0.4432, 0.1576], ["O", "4c", 0.1021, 0.9409, 0.5425], ["O", "4c", 0.1417, 0.2429, 0.8997], ["O", "4c", 0.1417, 0.2438, 0.3997], ["O", "4c", 0.1417, 0.7427, 0.8776], ["O", "4c", 0.1416, 0.744, 0.3779], ["O", "4c", 0.1812, 0.9424, 0.1192], ["O", "4c", 0.1821, 0.4369, 0.7471], ["O", "4c", 0.2133, 0.1368, 0.5151], ["O", "4c", 0.2131, 0.6344, 0.4169], ["O", "4c", 0.2217, 0.2109, 1.0027], ["O", "4c", 0.2214, 0.7101, 0.9425], ["O", "4c", 0.2495, 0.9089, 0.3241]], "relaxed_in": "r²SCAN", "starting_structure": "a guess, made by putting other elements into another crystal's structure, and relaxing or resizing it with learned potentials"}, "values": {"r²SCAN_gap_without_the_coupling_eV": 2.9, "r²SCAN_gap_with_the_coupling_eV": 2.7, "valence_top_at": "near k = (0.5, 0.5, −0.42)", "conduction_bottom_at": "Γ", "valence_spin_splitting_meV": 1, "valence_spin_splitting_coefficient_α_eV_Å": "under 0.05", "conduction_spin_splitting_meV": 0, "conduction_spin_splitting_coefficient_α_eV_Å": 0.05}, "ground_state": {"method": "r²SCAN", "program": "dft", "energy_above_hull_meV_per_atom": 0, "magnetic_order": "none"}, "notes_on_the_results": {"notes": ["Without the coupling, neither edge is a threefold level that lies clear of the other bands, so no split-off energy is given.", "Spins at the valence edge: the band's two branches lie within 1 meV of each other. Near the zone-boundary point k = (0.5, 0.5, −0.5) they have no splitting that is linear in k, or one with a coefficient under 0.05 eV Å. The fit gives about 0.021, which is too small to be resolved here.", "Spins at the conduction edge: the band's two branches lie within 1 meV of each other. Near Γ they part by 2αk, with a linear coefficient α of 0.05 eV Å roughly along [0 0 1], under 0.05 along [0 1 0], and next to nothing at right angles to both. The spins keep mostly to one axis, along [0 0 1]. Their component along it makes up 100% of their squared length, with each direction of k weighted by its splitting squared. But the spin–orbit field that splits the branches keeps less to one axis than the spins do, since they follow it more fully along some axes than along others. The field's share, which is the largest α² over the sum of α² along α's three principal axes, is 83%, and counts as the overall share. Rashba's pattern makes up 27% of the spins' squared length, with the same weights.", "The remaining notes are on the crystal's structure and ground state.", "The ground state's band edges weren't searched for again with spin–orbit coupling, so its gap with that may be too wide.", "Without spin–orbit coupling, a wide gap in r²SCAN of an oxide of Bi is typically within about 10% of the measured edge of absorption."]}, "run_times": {"this_property": ["r²SCAN+SOC single point with band energies (66 atoms, 25 k-points, with a search for the band edges over many further k-points): 8.4 min on 16 vCPUs (AMD EPYC)."]}}